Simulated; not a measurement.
{"formula": "Mg5SeS4", "space_group": "I4/mmm", "property": "surface energy and band edges", "of": {"face": "(0 0 1)", "terminations": ["MgS, with MgS at 2.57 Å, MgS at 5.17 Å and MgS at 7.74 Å beneath it as cut", "MgSe, with MgS at 2.70 Å beneath it as cut"]}, "method": {"name": "r²SCAN on a slab, with HSE06 for the band edges that are marked so", "program": "dft", "known_error": "In our tests on ten faces, ionisation energies were on average 0.4 eV off in HSE06 and 0.8 in r²SCAN, and up to 1.1 and 1.7 too low (MgO), and seven faces' affinities 0.3 and 0.4 eV off on average, and up to 0.9 and 1.2; the surface energy is untested."}, "notes": ["The band edges are the crystal's own, and leave out the face's states in the gap, which either side may hold.", "The cut breaks 7.2 Mg–S (2.68 Å) and 7.2 Mg–Se (2.72 Å) bonds per nm², for the two new faces together.", "The slab's two sides differ, so its energy and stress are their means, and any pair of numbers is in the order of the terminations.", "The slab is bare and stoichiometric. A learned potential (PET-OMat) chose its cut and starting positions, from which r²SCAN relaxed it, with its middle held. A reconstruction may have been missed.", "The remaining notes are on the crystal's structure and ground state.", "The gap in r²SCAN is typically 20 to 30% too narrow, by our tests."], "structure": {"cell": {"a": 3.722, "c": 26.274}, "sites": [["Mg", "2a", 0, 0, 0], ["Mg", "4e", 0, 0, 0.2003], ["Mg", "4e", 0, 0, 0.3964], ["Se", "2b", 0, 0, 0.5], ["S", "4e", 0, 0, 0.1018], ["S", "4e", 0, 0, 0.2989]], "relaxed_in": "r²SCAN", "starting_structure": "a calculated one from the Alexandria database", "slab": {"atoms": 20, "thickness_A": 26.3, "surface_cell": {"a": 3.72, "b": 3.72, "gamma": 90.0}}}, "values": {"mean_surface_energy_J_per_m2": 0.39, "ionisation_energy_eV": [5.42, 5.82], "electron_affinity_eV": [2.2, 2.6], "ionisation_energy_hse06_eV": [5.76, 6.14], "electron_affinity_hse06_eV": [2.25, 2.63], "empty_surface_states_below_conduction_bottom_eV": 0.15, "mean_tensile_surface_stress_averaged_over_directions_N_per_m": 1.5, "outer_atoms_move_out_from_slab_middle_A": [{"S": 0.05, "Mg": -0.09}, {"Mg": -0.19, "Se": 0.11}]}, "ground_state": {"method": "r²SCAN", "program": "dft", "energy_above_hull_meV_per_atom": 13, "magnetic_order": "none"}, "run_times": {"this_property": ["The learned potential PET-OMat, first guess at the structure, which DFT may not use (10 atoms): 8 s on 4 vCPUs (Intel Xeon).", "The learned potential PET-OMat, screening and relaxations of candidate slabs, 3 runs (at most 128 atoms): from 31 s (1 face) to 3.1 min (14 faces) on 16 vCPUs, summing to 4.6 min.", "r²SCAN single point, 11 runs: from 5 s (10 atoms, 36 k-points, cell with vacuum) to 41 s (40 atoms, 8 k-points, cell with vacuum) on 4 vCPUs, summing to 3.0 min.", "r²SCAN single point, 7 runs (cell with vacuum): from 23 s (60 atoms, 8 k-points) to 53 s (120 atoms, 4 k-points) on 16 vCPUs (AMD EPYC), summing to 4.1 min.", "r²SCAN relaxation in a fixed cell, 2 runs (25 k-points, cell with vacuum): 10 s (10 atoms, 3 steps) and 20 s (20 atoms, 2 steps) on 4 vCPUs (AMD EPYC).", "r²SCAN relaxation in a fixed cell, 6 runs (cell with vacuum): from 27 s (40 atoms, 8 k-points, 4 steps) to 78 s (120 atoms, 4 k-points, 4 steps) on 16 vCPUs (AMD EPYC), summing to 4.8 min.", "r²SCAN single point with band energies, 4 runs (cell with vacuum): from 12 s (20 atoms, 36 k-points, bands at 23 k-points) to 2.3 min (120 atoms, 4 k-points, bands at 13 k-points) on 16 vCPUs (AMD EPYC), summing to 4.8 min.", "r²SCAN single point with band energies, 2 runs (10 atoms, bands at 1 k-point): 7 s (25 k-points) and 7 s (49 k-points) on 4 vCPUs (AMD EPYC).", "HSE06 single point with band energies (10 atoms, 25 k-points, bands at 4 k-points): 13 s on 16 vCPUs (AMD EPYC).", "HSE06 single point, 3 runs (cell with vacuum): from 22 s (10 atoms, 16 k-points) to 3.4 min (40 atoms, 3 k-points) on 16 vCPUs (AMD EPYC), summing to 6.6 min.", "HSE06 single point (80 atoms, 3 k-points, cell with vacuum): 66 min on 32 vCPUs (AMD EPYC).", "Together these used 42 vCPU-hours.", "These runs were for 4 cuts of its faces together."]}}